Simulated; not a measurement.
{"film": "amorphous InGaZnO₄", "defect": "an oxygen vacancy", "series": "Oxygen vacancies in amorphous InGaZnO₄, from site to site", "method": "Plane-wave PAW DFT in our DFT code, at the one k-point (¼, ¼, ¼) and at the film's own fixed lattice. r²SCAN found the structures, with the middle of a smooth cutoff at 330 eV in the searches and then at 540 eV. HSE06, DD-PBE0 and HISS are single points at those structures, at 510 eV. DD-PBE0 has 1/ε∞ = 0.276 of exact exchange, by the film's calculated ε∞, and HISS is a double range-separated hybrid. An even number of electrons was relaxed without spin, and then tested for a lower magnetic state in r²SCAN, but in the hybrids only at saddles with a narrow gap. \"HSE06, relaxed\" is no single point, but has each structure converged again in HSE06. At each charge DFT relaxed starting structures about the site, and for a full shell that stayed there a learned potential proposed more. The lowest form at the site was taken, which needn't be the lowest in the cell. Where hops were searched, it then settled, step by step, into any lower minimum that it reaches with its electrons kept, either over less than 0.2 eV or, if that minimum is no hop away, by a way no higher than its lowest hop. Values are for the settled form unless they say otherwise. A vacancy lies at that O site of the perfect film which is left over when all O are matched to those by the least movement, so it can move while trapped electrons stay on some of the same metals. An ionised one often settles at another site, and its main level then includes that move. Annealing, which wasn't done, would let an ionised one find lower sites and the glass close up further about it, and so raise its levels. A formation energy has the Fermi level at the conduction edge, counts O from ½O₂ and H from ½H₂ at rest, and has Kumagai and Oba's correction for a charge's images. A level (q/q′) is the Fermi level at which those charges tie. Levels are counted from the same method's conduction edge in the perfect cell, with its atoms at rest, so a negative one is in the gap and a positive one in the band. That edge is at Γ, from a 2×2×2 mesh. Electrons that spread over more than a quarter of the atoms are the band's, and give no value. Atoms' shares and charges, lengths and harmonic wavenumbers are r²SCAN's. A free energy adds the ideal gas and three modes for each atom that comes or goes, and no other change in the film's vibrations or edges. To see whether the glass itself had relaxed, each full shell's form was undone, with any missing O put back in the best of up to 25 holes. A form one hop away wasn't, and may include such a gain. It's the end of one of the lowest few hops, and others may end lower. In, Ga and Zn count as bonded to O within 2.65, 2.35 and 2.5 Å, and to H within 2.45, 2.2 and 2.25. A bond to O is broken or made if it passes that by 0.15 Å on both sides. Coordinates are in Å from the O, the vacant site, the H or the middle of two H.", "film's_making": "The film is modelled by 8 cubic, periodic and stoichiometric cells of 168 atoms, with no surface and no hydrogen of their own. A learned potential cooled each from a melt, at 10 K/ps from 1,900 to 700 K, at no pressure. r²SCAN relaxed the cells to zero pressure, though a cube keeps a shear stress of about 1 GPa, and aged them: it put a vacancy (neutral, and +2) or a proton at each O, or a hydride beside each metal atom, relaxed, undid that and relaxed again, and kept any form that was over 0.04 eV lower with no O–O or metal–metal bond. A wider search can still find lower ones. A sputtered or ALD film isn't made so, and its structure may differ.", "known_errors": "At 34 sites r²SCAN's search was repeated with twice the effort and another seed. Of their 60 forms, 49 kept their energy within 0.05 eV. Seven came out lower, by up to 0.4 eV (about 30% of r²SCAN's gap), and four higher, by up to 0.75. Forms in five compositions were relaxed again in cells eight times as large, in r²SCAN at the lower cutoff and with no new search. Some bare vacancies then gave their electrons to the band, and fell by 0.4 to 1.5 eV (30% of r²SCAN's gap or more), so the small cell can hold forms that a film wouldn't. They were all three neutral ones whose filled level lay within 0.3 eV of the conduction edge, three of 13 from there to 0.7, and seven of nine at +1 within 0.6, but none of 13 deeper forms. With electrons kept at the defect, 39 levels moved by 0.05 eV (root mean square; 4% of that gap), and 81 formation energies by 0.06, but 20 others, in which more than five atoms move over 0.5 Å, by 0.18 (15%). At the same structures, 16 r²SCAN levels differed in VASP by 0.04 eV, and 40 formation energies by 0.07 (root mean squares; 3 and 5% of the gap). From each method's conduction edge, 29 levels lay on average 0.57 eV higher in r²SCAN than in the RPA with G₀W₀'s edge, and 0.40 higher in HSE06 (19 and 14% of G₀W₀'s gap). DD-PBE0's and HISS's differed from the RPA's by 2 and 5% of it (root mean squares), though their gaps are 17% wider. Where the ionised vacancy barely stays at its site, how far it settles depends on the search. ", "lab_check": "We found no measured thermodynamic level or formation energy of this defect in an amorphous film, so those and their trends with composition are unchecked. In crystalline ZnO, each method makes the vacancy deep, with no stable +1 charge, as is observed. Its filled level's depth there was 32% (1.0 eV) less than its absorption peak's energy in HSE06, which misses our bar of 0.8 eV, and 9 to 11% less in DD-PBE0 and HISS. With no bar set, 53 neutral vacancies' filled levels in amorphous InGaZnO₄ were compared with the mean optical depths of states in two sorts of transistor, which were put down to vacancies only by comparison with DFT. On average HSE06's were 17 and 31% too shallow, DD-PBE0's 36 and 13% too deep, and HISS's within 15%. HSE06's gap of amorphous InGaZnO₄ is 21% under measured ones, and DD-PBE0's and HISS's are 8 to 9% over.", "cell": {"atoms": "In24 Ga24 Zn24 O96", "side_Å": 12.93, "film's_density_g/cm³": 5.84}, "site": "cell 2, site 132 (Ga2Zn), an O that was chosen at random, apart from its cell's others", "that_O_in_the_perfect_film": {"its_metals_(and_how_many_O_each_has)": "Ga at 1.82 Å (4 O), Ga at 1.98 Å (5 O), Zn at 2.00 Å (4 O)", "Bader_charge_e": -1.33, "electron's_potential_energy_over_the_mean_at_O_eV": 0.78, "atoms_within_3.5_Å_xyz": "O 0.00 0.00 0.00; Ga -0.03 1.62 0.83; Ga -0.87 -0.54 -1.69; Zn 0.48 -1.83 0.64; O -0.65 -2.27 -0.93; O 1.49 2.34 -0.01; O 0.42 0.32 -2.74; O -2.47 0.57 -1.27; O -0.02 1.12 2.63; Zn 1.84 1.22 -1.85; O -1.73 2.46 0.57; In -3.10 0.67 0.76; O 2.79 -0.43 1.65; O -2.53 -0.93 1.86; Zn -1.00 -0.74 3.06; O -0.07 -2.33 2.47"}, "cell's_gap_eV": {"r²SCAN": 1.43, "HSE06": 2.58, "DD-PBE0": 3.53, "HISS": 3.49, "HSE06, relaxed": 2.64}, "calculated_static_permittivity_in_the_correction": 13.1, "charges": [{"charge": "+2", "starting_structures": "26", "film's_change": {"furthest_move": "Ga by 0.80 Å", "move_over_0.5_Å": "1 Ga, 1 O and 1 Zn", "bonds_made": "2 Ga–O and 2 Zn–O"}, "atoms_within_3.5_Å_xyz": "O -0.62 -1.78 -0.61; Ga -0.95 -0.46 -1.87; Zn 0.73 -1.94 0.78; O 1.41 2.16 -0.02; Ga 0.02 2.32 1.23; O -2.25 0.70 -1.18; O 0.45 0.35 -2.71; O -0.09 1.08 2.59; O 2.48 -0.65 1.42; Zn 1.90 1.29 -1.90; O -1.71 2.65 0.62; In -3.03 0.80 0.82; O -2.59 -0.84 1.90; Zn -1.07 -0.79 3.10; O -0.02 -2.29 2.54; Zn 1.63 0.14 3.03", "formation_energy_eV": {"r²SCAN": 1.98, "HSE06": 2.31, "DD-PBE0": 3.17, "HISS": 3.42, "HSE06, relaxed": 2.37}, "of_which_the_images'_correction_in_r²SCAN_eV": 0.45}, {"charge": "+1", "starting_structures": "3, of which 3 gave electrons to the conduction band", "no_form": "r²SCAN found none here, and the hybrids weren't tried."}, {"charge": "0", "starting_structures": "66, of which 43 gave electrons to the conduction band and 9 went to another place or bonding", "trapped_electrons": {"of_the_highest_filled_level": "In with 3 O has 24% (and gains 0.82 e), Zn with 3 O has 16% (and gains 0.31 e)", "closest_of_those_metals": "In–Zn at 2.66 Å, against 4.34 in the perfect film"}, "film's_change": {"furthest_move": "In by 1.75 Å", "move_over_0.5_Å": "2 In, 1 Ga, 1 O and 1 Zn", "bonds_broken": "2 In–O and 2 Zn–O", "bonds_made": "1 In–O, 1 Ga–O and 1 Zn–O"}, "atoms_within_3.5_Å_xyz": "In 2.00 0.36 0.41; Zn 0.60 -1.89 0.68; Ga -0.97 -0.50 -1.92; O -0.71 -1.96 -0.79; O -2.10 0.75 -1.12; O 1.18 2.35 0.12; Ga -0.12 2.52 1.40; O 0.41 0.22 -2.89; O -0.16 1.21 2.71; In -2.99 0.78 0.82; O -2.50 -0.89 1.86; Zn 2.00 1.04 -2.39; Zn -0.98 -0.72 3.08; O -1.85 2.72 0.75; O -0.04 -2.32 2.49", "trapped_electrons'_Kohn–Sham_level_eV": {"r²SCAN": -0.42, "HSE06": -0.96, "DD-PBE0": -1.79, "HISS": -1.41, "HSE06, relaxed": -1.07}, "formation_energy_eV": {"r²SCAN": 3.64, "HSE06": 3.38, "DD-PBE0": 3.41, "HISS": 3.63, "HSE06, relaxed": 3.38}}], "level_(+2/0)_from_the_conduction_edge_eV": {"r²SCAN": 0.83, "HSE06": 0.53, "DD-PBE0": 0.12, "HISS": 0.11, "HSE06, relaxed": 0.5}, "stable_charge_at_the_conduction_edge,_before_any_hop": {"r²SCAN": "+2", "HSE06": "+2", "DD-PBE0": "+2", "HISS": "+2", "HSE06, relaxed": "+2"}, "those_methods_agree_on_it": true, "notes": ["At charge 0, the first starts gave no form, so further ones moved metals or an O by 1 to 3 Å, and how fast this one arises is unknown.", "At charge 0, a start in which the vacancy went to another site lay 0.5 eV lower in the search."], "note_on_the_runs": "A run of rough relaxations has up to four, with the time of all and the steps of the longest.", "run_times": ["rough r²SCAN relaxations of a search, in our DFT code, 36 runs (167 to 168 atoms): 65 to 1,845 s each on 4 vCPUs (AMD EPYC, Intel Xeon).", "relaxations with a learned potential, and not DFT, 2 runs (167 atoms): 6 to 8 s each on one shared H100.", "rough r²SCAN relaxations of a search, in our DFT code, 2 runs (167 to 168 atoms): 61 to 78 s each on 8 vCPUs (AMD EPYC).", "r²SCAN relaxation and single point, in our DFT code, 4 runs (167 to 168 atoms): 148 to 279 s each on 8 vCPUs (AMD EPYC).", "single points in HSE06, DD-PBE0, HISS, with the search for lower states, in our DFT code (167 atoms): 38 s on one H200.", "HSE06 relaxation and single point, in our DFT code, 2 runs (167 to 168 atoms): 22 to 28 s each on one H200.", "single points in HSE06, DD-PBE0, HISS, with the search for lower states, in our DFT code, 2 runs (167 to 168 atoms): 45 to 92 s each on one H100.", "HSE06 relaxation and single point, in our DFT code (167 atoms): 26 s on one H100.", "the molecule O₂ in each method, in our DFT code (2 atoms): 231 s on 8 vCPUs (AMD EPYC).", "r²SCAN force constants by finite differences, in our DFT code (168 atoms): 378 s on 8 vCPUs (Intel Xeon).", "single points in r²SCAN, HSE06, DD-PBE0, HISS, with the search for lower states, in our DFT code (168 atoms): 114 s on one H200.", "single points in HSE06, with the search for lower states, in our DFT code (168 atoms): 34 s on one H200."]}